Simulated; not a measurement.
{"formula": "Cs2TlF6", "space_group": "Fm-3m", "property": "electric field gradients and quadrupole couplings", "method": {"name": "r²SCAN", "program": "dft", "known_error": "In our tests on 74 crystals, none a known magnet or with a U, 83 quadrupole couplings lay typically 10% from the measured ones, but small ones can be far off, and in four salts with nearly degenerate d orbitals Fe's Mössbauer splittings were mostly 1.6 to 3 times too large."}, "notes": ["The gradients are for atoms at rest. Vzz is the tensor's principal value of largest size.", "Spin–orbit coupling is left out, which can move the gradients at and beside Tl. In our tests it moved some heavy elements' by next to nothing, and Bi's in Bi₂Se₃ by over half.", "The gradients are those of the magnetic state, whose order, uneven filling of the orbitals or slight distortion can give a site a gradient or an asymmetry that the structure's symmetry forbids. Where it makes a site's atoms differ, the largest is given.", "The remaining notes are on the crystal's structure and ground state.", "Without a U, r²SCAN can turn an insulating oxide or halide with moments into a metal.", "r²SCAN can give a metal moments that are too large, or that the real one lacks, and can choose the wrong order."], "caution": "The crystal's structure or ground state is in some doubt; see the notes after the results.", "structure": {"cell": {"a": 9.179}, "sites": [["Cs", "8c", 0.25, 0.25, 0.25], ["Tl", "4a", 0, 0, 0], ["F", "24e", 0.23, 0, 0]], "relaxed_in": "r²SCAN", "starting_structure": "a calculated one from the Alexandria database"}, "values": {"sites": {"Cs": {"Vzz_1e21_V_per_m2": 0.0}, "Tl": {"Vzz_1e21_V_per_m2": 0.0}, "F": {"Vzz_1e21_V_per_m2": 17.5, "asymmetry": 0.0, "Vzz_axis": "along ⟨100⟩ (towards a neighbouring Tl)"}}}, "ground_state": {"method": "r²SCAN", "program": "dft", "energy_above_hull_meV_per_atom": 73, "magnetic_order": "ferromagnetic", "kind_of_order_is_decided_in_this_method": false}, "notes_on_the_results": {"notes": ["Among the atoms of F, Vzz lies along 3 different directions.", "By Löwdin's projections, F's p orbital along the axis of Vzz holds 1.66 electrons, and the two across it 1.93 each on average. These counts move charge from anions to cations, so they compare only between sites with like neighbours, and to about 0.03 electron. In our tests such counts followed large changes of a gradient, but not always those of about 10%.", "The remaining notes are on the crystal's structure and ground state.", "The magnetic order is undecided, since the lowest states are too close to rank with confidence."]}, "run_times": {"this_property": ["r²SCAN single point with electric field gradients, 2 runs (9 atoms, spin-polarised): 10 s (13×13×13 k-mesh) and 13 s (1,024 k-points) on 16 vCPUs.", "r²SCAN single point (9 atoms, 8×8×8 k-mesh, spin-polarised): 61 s on 4 vCPUs (Intel Xeon).", "Together these used 10 vCPU-minutes."]}}